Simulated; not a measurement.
{"series": "CCCH2O* → CCCHO* + H*, on the clean faces of conductors", "what_changes": "the face", "about": "These values are gathered from the members' own records, and the series may have further members that aren't given here. A pair of members is compared in the methods that have both. The methods disagree on it if two put it in opposite orders, each by more than any stated margin, and it's otherwise too close to tell if one is within that margin. Signs are counted likewise. A percentage is null where the mean size is within the margin. Agreement between methods doesn't show that they're right.", "quantities": [{"quantity": "the reaction's energy, in eV", "methods_and_checks": ["Plane-wave PAW DFT. rev-vdW-DF2 made the structures and vibrations, from starts that learned potentials proposed, and r²SCAN+rVV10, optB88-vdW and RPBE are single points on those structures. optB88-vdW is close kin to rev-vdW-DF2, so their agreement shows little, and RPBE has no dispersion, so it binds large fragments too weakly. A star marks what is adsorbed. Each fragment is alone in its cell on a clean face, where a film that grows is crowded and rough. Energies are electronic, with no zero-point energy unless they say so. Against 9 binding energies of H, O and small molecules on Ru, Rh and Ir, derived from measurements, the mean absolute error was 0.33 eV (29% of the mean size) in rev-vdW-DF2, 0.49 (43%) in r²SCAN+rVV10, 0.33 (29%) in optB88-vdW and 0.29 (25%) in RPBE. In rev-vdW-DF2, all of them were too strong. RPBE's error is mostly that of NH₃ and two alkanes, which it binds too weakly or not at all. In rev-vdW-DF2, 7 differences between them of over 0.2 eV (0.61 on average) were 25% off, and 100% had the right sign. So rev-vdW-DF2 missed our pass mark (0.2 eV and 25%, with differences under 50% off and 85% right in sign). Trends between faces are barely tested. No measured case had a halogen, a precursor or a large ligand, or was on Mo or a compound."], "members": [{"member": "Cu(111)", "rev-vdW-DF2": 0.23, "r²SCAN+rVV10": 0.25, "optB88-vdW": 0.25, "RPBE": 0.12}, {"member": "Ir(100)", "rev-vdW-DF2": -0.36, "r²SCAN+rVV10": -0.47, "optB88-vdW": -0.3, "RPBE": -0.27}], "agreement": {"margin": 0.05, "all methods but RPBE": {"on_each_member's_sign": {"agree": 2, "disagree": 0}, "on_each_pair's_order": {"agree": 1, "disagree": 0}}, "all methods": {"on_each_member's_sign": {"agree": 2, "disagree": 0}, "on_each_pair's_order": {"agree": 1, "disagree": 0}}, "r²SCAN+rVV10 against rev-vdW-DF2": {"on_each_member's_sign": {"agree": 2, "disagree": 0}, "on_each_pair's_order": {"agree": 1, "disagree": 0}, "mean_difference": -0.045, "mean_absolute_difference_as_percent_of_the_mean_size": 22.0, "mean_absolute_difference_in_changes_between_members_as_percent_of_their_mean_size": 22.0}, "optB88-vdW against rev-vdW-DF2": {"on_each_member's_sign": {"agree": 2, "disagree": 0}, "on_each_pair's_order": {"agree": 1, "disagree": 0}, "mean_difference": 0.04, "mean_absolute_difference_as_percent_of_the_mean_size": 13.6, "mean_absolute_difference_in_changes_between_members_as_percent_of_their_mean_size": 6.8}, "RPBE against rev-vdW-DF2": {"on_each_member's_sign": {"agree": 2, "disagree": 0}, "on_each_pair's_order": {"agree": 1, "disagree": 0}, "mean_difference": -0.01, "mean_absolute_difference_as_percent_of_the_mean_size": 33.9, "mean_absolute_difference_in_changes_between_members_as_percent_of_their_mean_size": 33.9}}}, {"quantity": "the barrier, as the rise from the reactants to the highest of them, the top and the products, in eV", "methods_and_checks": ["Plane-wave PAW DFT. rev-vdW-DF2 made the structures and vibrations, from starts that learned potentials proposed, and r²SCAN+rVV10, optB88-vdW and RPBE are single points on those structures. optB88-vdW is close kin to rev-vdW-DF2, so their agreement shows little, and RPBE has no dispersion, so it binds large fragments too weakly. A star marks what is adsorbed. Each fragment is alone in its cell on a clean face, where a film that grows is crowded and rough. Energies are electronic, with no zero-point energy unless they say so. Against 15 barriers of small molecules on Ru, Rh, Ir and NiAl, derived from measurements (three are those of functionals that match molecular beams, one of them RPBE), the mean absolute error was 0.41 eV (46% of the mean size) in rev-vdW-DF2, 0.50 (55%) in r²SCAN+rVV10, 0.35 (39%) in optB88-vdW and 0.16 (18%) in RPBE. On average rev-vdW-DF2 put the 7 from the gas 0.56 eV (77%) too low, the 5 splittings on the surface 0.29 eV (31%) too low and the 3 recombinations 0.28 eV (22%) too high. In rev-vdW-DF2, 29 differences between them of over 0.2 eV (0.87 on average) were 58% off, and 86% had the right sign. So rev-vdW-DF2 missed our pass mark (0.2 eV and 25%, with differences under 50% off and 85% right in sign). RPBE met it. Trends between faces are barely tested. No measured case had a halogen, a precursor or a large ligand, or was on Mo or a silicide."], "members": [{"member": "Cu(111)", "rev-vdW-DF2": 1.06, "r²SCAN+rVV10": 1.07, "optB88-vdW": 1.15, "RPBE": 1.1}, {"member": "Ir(100)", "rev-vdW-DF2": 0.86, "r²SCAN+rVV10": 0.89, "optB88-vdW": 0.88, "RPBE": 0.85}], "agreement": {"margin": 0.05, "all methods but RPBE": {"on_each_member's_sign": {"agree": 2, "disagree": 0}, "on_each_pair's_order": {"agree": 1, "disagree": 0}}, "all methods": {"on_each_member's_sign": {"agree": 2, "disagree": 0}, "on_each_pair's_order": {"agree": 1, "disagree": 0}}, "r²SCAN+rVV10 against rev-vdW-DF2": {"on_each_member's_sign": {"agree": 2, "disagree": 0}, "on_each_pair's_order": {"agree": 1, "disagree": 0}, "mean_difference": 0.02, "mean_absolute_difference_as_percent_of_the_mean_size": 2.1, "mean_absolute_difference_in_changes_between_members_as_percent_of_their_mean_size": 10.0}, "optB88-vdW against rev-vdW-DF2": {"on_each_member's_sign": {"agree": 2, "disagree": 0}, "on_each_pair's_order": {"agree": 1, "disagree": 0}, "mean_difference": 0.055, "mean_absolute_difference_as_percent_of_the_mean_size": 5.7, "mean_absolute_difference_in_changes_between_members_as_percent_of_their_mean_size": 35.0}, "RPBE against rev-vdW-DF2": {"on_each_member's_sign": {"agree": 2, "disagree": 0}, "on_each_pair's_order": {"agree": 1, "disagree": 0}, "mean_difference": 0.015, "mean_absolute_difference_as_percent_of_the_mean_size": 2.6, "mean_absolute_difference_in_changes_between_members_as_percent_of_their_mean_size": 25.0}}}]}